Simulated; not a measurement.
{"formula": "WNiPt6", "space_group": "I4/mmm", "property": "Bader charges", "method": {"name": "r²SCAN, with Bader's analysis of the density", "program": "our DFT code", "known_error": "In our tests on over 100 crystals, our DFT code's and VASP's mean charges of an element differed by 0.01 e in the median, and by about 0.3 e at most, in perchlorates, where our DFT code's match a calculation with all the electrons."}, "notes": ["Sites are numbered by element in the order of the structure's list, and are given only where an element's atoms differ by 0.05 e or more.", "A Bader charge is not an oxidation state: in a salt it's usually smaller, and in an alloy it also counts how the atoms share the space.", "Our own script averages the atoms' charges, and gives any maximum of the density on a bond between two like atoms of a non-metal or metalloid to those atoms.", "Electrons between the atoms, as in an electride, count as an atom's unless the density has a maximum there.", "The values leave out spin–orbit coupling."], "structure": {"cell": {"a": 3.89, "c": 15.608}, "sites": [["W", "2a", 0, 0, 0], ["Ni", "2b", 0, 0, 0.5], ["Pt", "4e", 0, 0, 0.2531], ["Pt", "8g", 0, 0.5, 0.1156]], "relaxed_in": "r²SCAN", "starting_structure": "a calculated one from the Alexandria database"}, "values": {"mean_charges_e": {"W": 1.43, "Ni": 0.21, "Pt": -0.27}, "charges_of_unlike_sites_e": {"Pt1": -0.11, "Pt2": -0.36}, "mean_basin_volumes_Å3": {"W": 12.2, "Ni": 10.0, "Pt": 16.0}}, "ground_state": {"method": "r²SCAN", "program": "our DFT code", "energy_above_hull_meV_per_atom": 38, "magnetic_order": "none"}, "run_times": {"this_property": ["Our DFT code, r²SCAN single point with Bader charges (8 atoms, 800 k-points): 27 s on 4 vCPUs (Intel Xeon)."]}}